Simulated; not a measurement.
{"formula": "Fe3Co3Si2", "space_group": "Pmmm", "property": "optical response and colour of a metal", "method": {"name": "r²SCAN", "program": "dft", "known_error": "In our tests on 21 metals, its reflectance near 633 nm missed the measured one by 4 percentage points in the median, but by 19 to 28 in copper, TiN and AuAl₂, and in an earlier test by 38 in VN."}, "notes": ["The spectrum is that of independent particles, without local fields or spin–orbit coupling. The free electrons' damping isn't calculated, but taken as 0.1 eV. The transitions between bands are smeared by 0.1 eV, and their lifetimes, which would smooth peaks and dips, are left out.", "A reflectance is a flat surface's at normal incidence, and the colour is that of its mirror reflection in daylight. They and ε are means over polarisations. The film is free-standing and has that mean ε, and the sunlight is AM1.5G. The sphere is far smaller than the wavelength, and a value for a range is a mean over photon energy.", "These are the figures of the magnetic order that is given, and can change much with that order. The plasma energy and colour can be far off if the moments are false.", "The lowest plasmon is taken as the first energy at which ε₁ rises through zero with an ε₂ under 2, or under 5 if that zero is sharp. The strongest peak of energy loss can lie far higher. Over 8 eV ε₁ often grazes zero, so the plasmon can be many eV wide, and another zero could have counted. Its energy hasn't been tested against measurement.", "The remaining notes are on the crystal's structure and ground state.", "r²SCAN puts the magnetic metals Cr, Fe and Co too low in energy beside many of their compounds, so one that has been made can seem unstable, most of all where that element is among its competing phases.", "r²SCAN can give a metal moments that are too large, or that the real one lacks, and can choose the wrong order."], "caution": "The crystal's structure or ground state is in some doubt; see the notes after the results.", "values": {"unscreened_plasma_energy_of_free_electrons_eV": 4.19, "least_unscreened_plasma_energy_over_polarisations_eV": 4.07, "polarisation_of_plasmon_and_onset": "none, as they are those of the mean ε", "lowest_plasmon_eV": 19.77, "interband_onset_eV": null, "reflectance_percent": {"450 nm": 51, "550 nm": 54, "633 nm": 55, "650 nm": 55}, "permittivity_at_633_nm": {"ε1": 5.4, "ε2": 25}, "interband_ε2": {"0.5 eV": 36, "0.75 eV": 36, "1 eV": 27, "1.25 eV": 24, "1.5 eV": 21, "2 eV": 25, "3 eV": 16, "5 eV": 7.8}, "colour_CIELAB": {"L*": 79, "a*": -1, "b*": 3, "C*": 3}, "sunlight_absorbed_by_an_opaque_piece_percent": 44, "daylight_through_a_10_nm_film_percent": 19, "width_of_hyperbolic_range_eV": 0.0, "absorption_of_a_small_sphere_in_water_um2_per_um3": {"400 to 700 nm": 13, "700 to 1350 nm": 5.2}, "mean_interband_ε2_from_800_to_2500_nm": 28}, "structure": {"cell": {"a": 3.926, "b": 3.915, "c": 5.682}, "sites": [["Fe", "1a", 0, 0, 0], ["Fe", "2s", 0.5, 0, 0.2488], ["Co", "1c", 0, 0, 0.5], ["Co", "1f", 0.5, 0.5, 0], ["Co", "1h", 0.5, 0.5, 0.5], ["Si", "2r", 0, 0.5, 0.2487]], "relaxed_in": "r²SCAN", "starting_structure": "a calculated one from the Alexandria database"}, "ground_state": {"method": "r²SCAN", "program": "dft", "energy_above_hull_meV_per_atom": 65, "magnetic_order": "ferromagnetic"}, "notes_on_the_results": {"notes": ["The free electrons' plasma energy is 4.19 eV (4.2 along a, 4.3 along b and 4.1 along c). The mean ε₁ first rises through zero at 1.04 eV, but with an ε₂ of 27 that is too damped to count as a plasmon. The lowest zero that is sharp, or has little loss, is the plasmon at 19.77 eV.", "The mean ε₂ of the transitions between bands is already over 1 at 0.3 eV, the lowest energy that is looked at, so no onset is given. A clear window, in which it stays under 1 just above the plasmon, is looked for only where the plasmon lies under 5 eV.", "The absorption of a small sphere of it in water has no strong, clear peak between 0.5 and 5 eV, but rises to 50 μm² per μm³ by 5 eV. The sphere's plasmon needs ε₁ near −3.5 and a small ε₂.", "From 3.91 eV to 4.93 eV, ε₁ is negative for one polarisation and positive for another, and that is the widest of several such stretches. But to count as hyperbolic it has to be larger in size than ε₂ in both, and no such range is 0.05 eV wide. Within that stretch it comes nearest at 4.24 eV, where ε is −0.48 + 11i along a, 1.3 + 10i along b and −1.6 + 7.8i along c.", "The remaining notes are on the crystal's structure and ground state.", "The crystal lies 65 meV per atom above another structure of this formula, one from the Materials Project in space group R3m."]}, "run_times": {"this_property": ["r²SCAN single point with independent-particle optics (8 atoms, 972 k-points, 486-point k-mesh for the optics, 122 bands, k·p interpolation between the k-points, spin-polarised): 86 s on 16 vCPUs (AMD EPYC)."]}}